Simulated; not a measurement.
{"formula": "Tl3Er2SbS6", "space_group": "C2/m", "property": "Bader charges", "method": {"name": "r²SCAN+rVV10, with Bader's analysis of the density", "program": "our DFT code", "known_error": "In our tests on ten compounds of lanthanides with 4f in the core, our DFT code's charge on the lanthanide was 0.03 to 0.08 e higher than VASP's, and no other element's differed by more."}, "notes": ["A Bader charge is not an oxidation state: in a salt it's usually smaller, and in an alloy it also counts how the atoms share the space.", "Our own script averages the atoms' charges, and gives any maximum of the density on a bond between two like atoms of a non-metal or metalloid to those atoms.", "The values leave out spin–orbit coupling.", "The remaining notes are on the crystal's structure and ground state.", "Er is calculated as trivalent, with its 4f electrons held in the core, so their moment and levels are left out. Its PAW file is pslibrary's, regenerated with an added f projector that was set by agreement with VASP.", "Without spin–orbit coupling, a narrow gap in r²SCAN+rVV10 of a compound of Sb, Te, Hg or Tl can be too wide as well as too narrow.", "With spin–orbit coupling a gap in r²SCAN+rVV10 is usually too narrow, so it needn't be nearer the real one than the gap without.", "The ground state's values with spin–orbit coupling are our DFT code's without it, plus the changes that VASP finds in r²SCAN, since our DFT code can't add it with our PAW files that hold 4f electrons in the core."], "caution": "The crystal's structure or ground state is in some doubt; see the notes after the results.", "structure": {"cell": {"a": 6.874, "b": 11.912, "c": 7.76, "beta": 107.18}, "sites": [["Tl", "2a", 0, 0, 0], ["Tl", "4g", 0, 0.3331, 0], ["Er", "4h", 0, 0.1666, 0.5], ["Sb", "2d", 0, 0.5, 0.5], ["S", "4i", 0.2297, 0, 0.6997], ["S", "8j", 0.2349, 0.3315, 0.6991]], "relaxed_in": "r²SCAN+rVV10", "starting_structure": "a calculated one from the Alexandria database"}, "values": {"mean_charges_e": {"Tl": 0.61, "Er": 1.95, "Sb": 1.31, "S": -1.17}, "mean_basin_volumes_Å3": {"Tl": 29.1, "Er": 14.9, "Sb": 19.8, "S": 27.8}}, "ground_state": {"method": "r²SCAN+rVV10", "program": "our DFT code", "energy_above_hull_meV_per_atom": 11, "magnetic_order_without_4f_moments": "none"}, "notes_on_the_results": {"notes": ["The remaining notes are on the crystal's structure and ground state.", "The ground state's band edges weren't searched for again with spin–orbit coupling, so its gap with that may be too wide."]}, "run_times": {"this_property": ["Our DFT code, r²SCAN+rVV10 single point with Bader charges (12 atoms, 160 k-points): 35 s on 16 vCPUs (Intel Xeon)."]}}